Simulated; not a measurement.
{"material": "amorphous SiO₂/largely crystalline HfO₂ with an oxide layer of W, at 10.9×10¹⁴ cations/cm²", "family": "thinner and thicker dipole layers between amorphous silica and largely crystalline hafnia", "design": {"dopant": "W", "codopant": null, "share": 50, "cations": 12}, "added_cations_1e14_per_cm2": {"W": 10.88}, "method": "Learned potentials made this structure. NEP89 quenched the two films, and PET-MAD relaxed them, and then, with every mass set to 25 u, melted the middle of the stack at 5000 K, held it at 3200 K for 4.5 ps, cooled it to 1400 K in 9 ps and then to 100 K, and relaxed it. r²SCAN at 500 eV (PAW, Γ point, dipole correction) then relaxed it for up to 12 steps, towards 0.12 eV/Å. Atoms tagged 0 stayed where the potentials put them, and those tagged 2 moved as one body. The undoped stacks' and crystalline oxides' values were calculated beforehand in the DFT code, with the same PAW files. A threshold shift is the vacuum step of a blank, which is the same stack with a layer of HfO₂, less this stack's. Each film's order is measured by the strongest Bragg peak of its outermost 12 cations, which is 1 in a perfect crystal. With only that many atoms, even a glass has a sizeable peak by chance. They are mostly atoms that are held during the melt, so either film can be less ordered nearer the layer. A cell counts only if a chain of bonds to oxygen joins the silica to the hafnia. By our own rule, a bond is within 1.25 times the sum of two covalent radii, or 3.1 Å for Ag, Cd, Hg, Tl, Pb, Bi and Po. This test wasn't applied to the blank's cells, or to those of the check against measurements. The blank's layer has as many cations as this one. What HSE06 adds to the blank is taken from a blank with eight.", "check_against_measurements": "At this dose the method failed its check. With La, Al and Y, mean shifts from the blank were 0.37 V off, where predicting no shift gives 0.29, though the three came out in the measured order. From the stack with no layer, which wasn't the check's zero, they were 0.20 V off. The measured values were interpolated or scaled from other doses, and the other elements and quantities are unchecked at this one. No measured shift was compared for W.", "limits": "There is no silicon channel, gate metal or fixed charge, and the layer was put at the interface by hand. The potentials have no explicit long-range electrostatics. PET-MAD's energies favour large dipoles more than r²SCAN's do, so it probably exaggerates differences between layers. The slab's free faces can set its gap. The melt's height is fixed by an assumed volume for each oxide, which the added thickness mostly repeats.", "zero_of_the_shifts": "The blank only adds HfO₂ to HfO₂, which should shift nothing, yet its vacuum step lies 0.41 ± 0.05 V from that of the stack with no layer, for an unknown cause. So the zero of these shifts is unsure by about that much, and those from the blank were mostly more negative than the measured ones. This layer's mean shift is negative from the blank and positive from the stack with no layer, so the calculation doesn't show which way it moves a threshold.", "threshold_shift_of_all_cells_V": {"mean": -0.392, "standard_error": 0.086, "cells": 108, "mean_from_the_stack_with_no_layer": 0.01}, "r2SCAN": {"vacuum_step_hafnia_less_silica_eV": -2.018, "slab_gap_eV": 2.63, "highest_filled_state_shares": {"O": 0.97, "Si": 0.0, "Hf": 0.0, "W": 0.02}, "lowest_empty_state_shares": {"O": 0.39, "Si": 0.0, "Hf": 0.03, "W": 0.58}, "threshold_shift_V": 0.087, "largest_force_left_eV_per_angstrom": 0.087, "dopants": {"W": {"effective_coordination_number": 4.64, "oxygen_bond_angstrom": 1.842, "share_of_its_oxygens_on_Si": 0.17, "share_of_its_oxygens_on_Hf": 0.35}}, "strongest_Bragg_peak_of_the_outermost": {"Hf": 1.0, "Si": 0.46}, "fewest_bonds_to_cut_to_part_the_films": 5, "Si_O_Si_bridges": 44, "oxygens_on_one_Si": 8, "O_O_bonds": 0}, "structure_from_the_learned_potentials": {"cell_angstrom": [10.5, 10.5, 33.0], "elements": "O O O Si O Si O Si O O O Si Si O Si O Si O O Si O O O Si Si O O O Si Si O Si O Si O Si O Si O Si O O Si O Si O O O O Si O O O O O O O O O O Si O Si O Si O O O O O Si O O O O O Hf O Hf Hf Hf Hf O O O O Hf O O Hf O O Hf O O Hf O O Hf O O O Hf O O O O Hf O Hf Hf O O O Hf O Hf O Hf O Hf O O Hf O O O O O O O O O O Hf Hf O Hf O Hf O O Hf O O O W W O W O O O O O O W O O W O O O O W O O O W W O O O O O O O O W O O O O O W O O O O W W O", "tags": "000101100101110000010110110111000110101010011011010010101100001101010001111121112211212122222212221121112121221222111212111222212112112122122112111111111111111111111111111111111111111111111111", "positions_angstrom": [[5.747, 2.725, 7.784], [1.735, 3.892, 5.816], [0.318, 4.396, 7.962], [6.446, 2.853, 9.277], [6.294, 5.914, 7.644], [5.017, 2.854, 12.085], [2.175, 4.071, 10.109], [0.259, 4.372, 6.335], [9.318, 0.576, 5.554], [9.111, 9.256, 16.673], [5.131, 6.697, 5.549], [0.993, 9.044, 12.006], [0.872, 4.834, 9.407], [6.551, 3.267, 17.367], [8.843, 1.992, 6.214], [10.344, 5.91, 5.932], [7.461, 5.685, 8.746], [9.013, 8.357, 6.194], [1.593, 8.544, 7.918], [3.098, 7.771, 13.655], [6.5, 4.325, 5.594], [1.816, 7.821, 12.684], [6.09, 7.495, 20.77], [5.953, 2.95, 6.195], [1.52, 7.965, 9.429], [5.527, 8.823, 9.991], [3.918, 0.04, 8.781], [10.426, 4.331, 10.688], [6.905, 8.184, 10.548], [4.195, 8.931, 9.14], [9.634, 3.344, 5.724], [9.035, 6.769, 6.396], [1.346, 0.962, 8.586], [1.277, 3.784, 11.492], [2.757, 0.892, 14.101], [6.416, 5.857, 6.015], [0.504, 8.628, 10.51], [2.049, 9.017, 6.435], [7.13, 1.422, 9.619], [10.226, 0.905, 8.617], [7.194, 6.679, 9.99], [4.352, 7.884, 7.887], [3.193, 3.701, 6.544], [1.164, 6.408, 9.324], [2.92, 4.735, 13.719], [0.735, 9.336, 5.578], [2.992, 8.296, 10.022], [4.119, 3.963, 12.924], [9.304, 1.963, 7.783], [8.114, 0.407, 10.441], [8.743, 6.346, 7.969], [9.842, 10.011, 7.89], [1.512, 2.292, 12.068], [4.4, 3.028, 5.631], [4.39, 8.413, 12.949], [3.531, 5.275, 7.025], [5.471, 3.238, 10.546], [4.049, 1.547, 11.934], [7.236, 1.981, 5.879], [2.794, 10.474, 6.543], [9.833, 9.723, 6.29], [7.792, 6.409, 5.441], [2.584, 1.144, 12.462], [2.023, 10.286, 11.853], [3.943, 6.858, 6.651], [9.647, 0.877, 10.122], [7.516, 4.09, 9.063], [8.045, 8.279, 14.308], [2.828, 7.73, 5.838], [3.059, 2.506, 7.666], [2.815, 0.906, 7.896], [7.974, 9.331, 10.083], [3.79, 10.422, 21.912], [2.396, 8.985, 20.027], [9.757, 3.037, 20.297], [2.404, 1.684, 16.539], [0.434, 5.578, 27.129], [2.214, 5.392, 23.631], [8.976, 3.929, 22.14], [0.522, 1.333, 23.439], [2.185, 8.242, 26.024], [7.433, 5.579, 27.129], [7.345, 2.578, 22.016], [6.801, 5.548, 18.947], [7.434, 6.831, 25.545], [3.803, 7.889, 21.997], [9.183, 8.242, 26.027], [5.599, 2.695, 23.873], [7.432, 4.107, 25.741], [5.68, 2.991, 26.031], [0.432, 9.357, 25.741], [9.182, 4.431, 27.556], [7.435, 0.326, 27.135], [7.431, 1.58, 25.553], [7.38, 9.995, 22.01], [0.433, 0.325, 27.135], [5.688, 9.679, 27.557], [2.183, 4.429, 27.559], [0.435, 1.201, 19.961], [2.125, 2.846, 23.908], [7.436, 9.36, 25.738], [9.386, 10.074, 20.078], [7.448, 6.633, 23.373], [7.344, 5.14, 21.619], [5.678, 1.623, 27.508], [8.222, 7.983, 19.004], [2.182, 6.871, 27.497], [0.318, 6.52, 23.481], [5.683, 6.874, 27.499], [3.932, 5.578, 27.127], [5.606, 3.857, 22.168], [3.93, 4.105, 25.739], [9.181, 9.677, 27.559], [9.185, 1.621, 27.508], [2.175, 9.124, 22.285], [5.764, 7.966, 23.726], [5.463, 9.218, 21.941], [2.181, 1.619, 27.51], [9.318, 9.233, 22.057], [5.681, 4.433, 27.553], [3.896, 1.267, 23.465], [5.603, 0.167, 23.576], [2.519, 1.11, 19.751], [2.181, 2.988, 26.034], [0.433, 6.83, 25.544], [3.934, 6.831, 25.544], [2.186, 9.676, 27.554], [5.701, 5.411, 23.516], [9.186, 6.872, 27.501], [1.157, 2.388, 21.765], [2.174, 7.893, 23.947], [0.433, 1.578, 25.552], [9.182, 7.982, 23.938], [3.778, 5.068, 21.868], [9.181, 2.99, 26.033], [3.969, 6.552, 23.429], [3.93, 1.579, 25.552], [5.686, 8.242, 26.025], [8.405, 7.417, 21.718], [3.935, 0.326, 27.135], [3.938, 9.358, 25.741], [9.309, 2.708, 23.751], [7.402, 1.119, 23.416], [0.433, 4.105, 25.742], [7.919, 2.899, 15.125], [1.634, 4.754, 12.738], [7.985, 1.709, 13.482], [7.511, 6.672, 20.043], [8.804, 0.472, 14.517], [5.032, 3.053, 18.399], [0.506, 7.892, 22.012], [0.501, 0.011, 18.302], [7.783, 0.55, 12.008], [0.859, 2.697, 18.471], [0.705, 10.287, 15.579], [3.318, 6.242, 14.118], [6.098, 8.619, 13.81], [9.532, 5.627, 19.982], [3.158, 9.846, 17.357], [3.41, 10.147, 19.185], [3.754, 2.723, 22.046], [8.623, 1.418, 17.62], [0.4, 4.721, 22.366], [0.604, 10.494, 21.754], [0.183, 4.437, 19.253], [6.32, 2.559, 12.983], [6.096, 10.311, 14.235], [9.131, 4.231, 17.846], [2.402, 10.454, 15.674], [8.348, 2.933, 16.881], [9.006, 5.399, 23.647], [6.85, 8.041, 12.136], [2.839, 8.817, 14.934], [1.667, 4.475, 20.345], [2.439, 4.031, 15.154], [3.559, 3.784, 17.745], [9.274, 0.196, 23.521], [5.344, 3.48, 20.085], [2.224, 4.001, 22.254], [10.279, 9.417, 13.002], [9.225, 2.658, 12.827], [5.017, 9.716, 19.827], [5.671, 7.68, 15.184], [4.734, 1.346, 18.342], [9.571, 9.03, 14.757], [2.15, 0.151, 23.796], [0.104, 7.698, 15.05], [0.004, 2.995, 16.04], [1.107, 4.944, 17.664], [1.591, 3.349, 16.69], [9.753, 9.14, 18.379], [0.324, 7.827, 18.46]]}, "structure_after_r2SCAN": {"cell_angstrom": [10.5, 10.5, 33.0], "elements": "O O O Si O Si O Si O O O Si Si O Si O Si O O Si O O O Si Si O O O Si Si O Si O Si O Si O Si O Si O O Si O Si O O O O Si O O O O O O O O O O Si O Si O Si O O O O O Si O O O O O Hf O Hf Hf Hf Hf O O O O Hf O O Hf O O Hf O O Hf O O Hf O O O Hf O O O O Hf O Hf Hf O O O Hf O Hf O Hf O Hf O O Hf O O O O O O O O O O Hf Hf O Hf O Hf O O Hf O O O W W O W O O O O O O W O O W O O O O W O O O W W O O O O O O O O W O O O O O W O O O O W W O", "tags": "000101100101110000010110110111000110101010011011010010101100001101010001111121112211212122222212221121112121221222111212111222212112112122122112111111111111111111111111111111111111111111111111", "positions_angstrom": [[5.747, 2.725, 7.784], [1.735, 3.892, 5.816], [0.318, 4.396, 7.962], [6.445, 2.875, 9.253], [6.294, 5.914, 7.644], [5.021, 3.024, 11.987], [2.168, 4.126, 10.074], [0.259, 4.372, 6.335], [9.318, 0.576, 5.554], [9.139, 9.558, 16.536], [5.131, 6.697, 5.549], [1.01, 9.243, 11.915], [0.858, 4.883, 9.384], [6.657, 3.625, 17.153], [8.843, 1.992, 6.214], [10.344, 5.91, 5.932], [7.461, 5.685, 8.746], [9.013, 8.357, 6.194], [1.593, 8.544, 7.918], [3.159, 8.046, 13.588], [6.5, 4.325, 5.594], [1.854, 8.08, 12.657], [6.096, 7.856, 20.57], [5.953, 2.95, 6.195], [1.524, 7.995, 9.426], [5.531, 8.832, 9.975], [3.918, 0.04, 8.781], [10.422, 4.432, 10.684], [6.905, 8.2, 10.53], [4.197, 8.935, 9.13], [9.634, 3.344, 5.724], [9.035, 6.769, 6.396], [1.346, 0.962, 8.586], [1.288, 3.942, 11.478], [2.869, 1.042, 13.997], [6.416, 5.857, 6.015], [0.514, 8.728, 10.462], [2.049, 9.017, 6.435], [7.102, 1.44, 9.62], [10.226, 0.905, 8.617], [7.196, 6.689, 9.99], [4.352, 7.884, 7.887], [3.193, 3.701, 6.544], [1.131, 6.454, 9.323], [3.002, 5.008, 13.562], [0.735, 9.336, 5.578], [2.998, 8.3, 10.024], [4.177, 4.183, 12.797], [9.304, 1.963, 7.783], [8.099, 0.423, 10.417], [8.743, 6.346, 7.969], [9.842, 10.011, 7.89], [1.512, 2.5, 12.167], [4.4, 3.028, 5.631], [4.414, 8.772, 12.893], [3.531, 5.275, 7.025], [5.459, 3.368, 10.457], [4.036, 1.739, 11.819], [7.236, 1.981, 5.879], [2.794, 10.474, 6.543], [9.833, 9.723, 6.29], [7.792, 6.409, 5.441], [2.598, 1.324, 12.381], [2.007, 10.506, 11.717], [3.943, 6.858, 6.651], [9.636, 0.888, 10.119], [7.516, 4.09, 9.063], [8.078, 8.5, 14.233], [2.828, 7.73, 5.838], [3.059, 2.506, 7.666], [2.815, 0.906, 7.896], [7.972, 9.347, 10.06], [3.818, 10.852, 21.646], [2.473, 9.365, 19.833], [9.807, 3.437, 20.068], [2.364, 1.965, 16.364], [0.469, 5.982, 26.876], [2.262, 5.785, 23.388], [9.01, 4.349, 21.879], [0.559, 1.745, 23.194], [2.22, 8.647, 25.772], [7.468, 5.983, 26.876], [7.379, 3.003, 21.767], [6.786, 6.002, 18.654], [7.47, 7.235, 25.293], [3.856, 8.323, 21.792], [9.218, 8.646, 25.775], [5.637, 3.101, 23.616], [7.467, 4.511, 25.489], [5.716, 3.395, 25.778], [0.468, 9.762, 25.489], [9.217, 4.835, 27.304], [7.47, 0.731, 26.882], [7.466, 1.984, 25.301], [7.415, 10.437, 21.772], [0.468, 0.73, 26.883], [5.723, 10.084, 27.304], [2.218, 4.833, 27.306], [0.49, 1.579, 19.73], [2.163, 3.247, 23.657], [7.471, 9.764, 25.485], [9.42, 10.498, 19.861], [7.477, 7.061, 23.132], [7.373, 5.549, 21.329], [5.713, 2.027, 27.255], [8.28, 8.362, 18.845], [2.217, 7.275, 27.244], [0.349, 6.931, 23.236], [5.718, 7.278, 27.246], [3.967, 5.983, 26.874], [5.635, 4.263, 21.908], [3.965, 4.51, 25.486], [9.216, 10.082, 27.307], [9.22, 2.025, 27.255], [2.207, 9.53, 22.057], [5.806, 8.375, 23.5], [5.506, 9.648, 21.708], [2.216, 2.023, 27.257], [9.34, 9.65, 21.816], [5.716, 4.837, 27.3], [3.92, 1.687, 23.21], [5.628, 0.584, 23.331], [2.57, 1.506, 19.522], [2.216, 3.392, 25.781], [0.468, 7.234, 25.291], [3.969, 7.235, 25.291], [2.221, 10.081, 27.302], [5.747, 5.818, 23.247], [9.221, 7.276, 27.248], [1.203, 2.788, 21.519], [2.194, 8.282, 23.696], [0.468, 1.983, 25.299], [9.225, 8.389, 23.694], [3.809, 5.497, 21.601], [9.216, 3.395, 25.78], [4.013, 6.955, 23.182], [3.965, 1.984, 25.299], [5.721, 8.647, 25.772], [8.413, 7.853, 21.496], [3.97, 0.73, 26.882], [3.973, 9.763, 25.488], [9.338, 3.116, 23.49], [7.435, 1.541, 23.168], [0.468, 4.51, 25.489], [7.983, 3.152, 14.911], [1.698, 5.026, 12.612], [7.988, 1.852, 13.35], [7.505, 7.033, 19.83], [8.864, 0.705, 14.44], [5.116, 3.427, 18.148], [0.54, 8.294, 21.766], [0.582, 0.331, 18.113], [7.744, 0.571, 11.984], [0.911, 3.075, 18.274], [0.748, 10.509, 15.405], [3.446, 6.501, 13.956], [6.138, 8.862, 13.756], [9.559, 5.997, 19.804], [3.282, 10.17, 17.233], [3.505, 10.543, 19.043], [3.794, 3.148, 21.791], [8.772, 1.827, 17.427], [0.436, 5.124, 22.152], [0.645, 10.895, 21.528], [0.203, 4.835, 19.016], [6.315, 2.689, 12.881], [6.188, 10.553, 14.193], [9.195, 4.639, 17.643], [2.444, 10.688, 15.577], [8.473, 3.308, 16.642], [9.02, 5.807, 23.382], [6.828, 8.089, 12.126], [2.884, 9.016, 14.919], [1.703, 4.882, 20.118], [2.516, 4.317, 14.99], [3.616, 4.101, 17.479], [9.308, 0.61, 23.281], [5.398, 3.898, 19.828], [2.256, 4.43, 21.988], [10.278, 9.638, 12.88], [9.192, 2.746, 12.574], [5.139, 10.119, 19.643], [5.681, 7.953, 15.134], [4.831, 1.72, 18.154], [9.613, 9.268, 14.638], [2.189, 0.554, 23.557], [0.13, 7.933, 14.96], [0.035, 3.396, 15.846], [1.174, 5.305, 17.454], [1.65, 3.677, 16.509], [9.815, 9.469, 18.217], [0.383, 8.152, 18.314]]}, "notes_on_the_results": {"note": "This is one small cell. Its step scatters from cell to cell by 0.6 to 1.2 V, depending on the layer, so only the mean of many is a prediction. A state's shares are as the DFT code divides it among the atoms, and another division would give other shares. In 25 of the 108 cells in the mean, cutting 3 bonds or fewer would part the two films. The other 83 have a mean shift of −0.36 ± 0.10 V."}, "run_times": ["melt and quench of 2 cells with the learned potential PET-MAD, 64 runs (192 atoms): 2,823 to 6,207 s each on 4 vCPUs (AMD EPYC, Intel Xeon).", "r²SCAN relaxation, 128 runs (192 atoms): 179 to 1,510 s each on 16 vCPUs (AMD EPYC, Intel Xeon).", "HSE06 single point, 4 runs (192 atoms): 663 to 1,367 s each on 16 vCPUs (AMD EPYC, Intel Xeon)."]}